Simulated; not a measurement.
{"formula": "Sr3IrZn3", "space_group": "C2/m", "property": "orbital make-up of the electronic states", "method": {"name": "r²SCAN, with Löwdin's projections of the states", "program": "our DFT code", "known_error": "In our tests on 61 crystals, our DFT code and VASP agreed within 0.05 eV on a centre and 1 point on a share nine times in ten, but another choice of orbitals often changes a share by 10 to 60% of itself, and typically moves a centre by 0.1 eV, or by 0.3 for an early metal's d and 0.7 for a metal's p."}, "notes": ["Our DFT code projects the states on free atoms' orbitals, made orthogonal by Löwdin's method, and our own script averages over energy, so counts and shares are approximate.", "A shell's centre is the mean energy of the middle 80% of its filled states, over all its element's atoms, and its marks are the means around their 10% and 90% points. Its count includes its share of the bonds, so a formally empty shell has one too.", "In our tests against measurement (in arXiv:1505.05245 and arXiv:2007.11150), r²SCAN put the d states of Zn and Cd 1.6 to 3.2 eV too high.", "Energies are from the Fermi level, and states are counted down to −12 eV, or −17 for Zn 3d. A shell may have gaps between its marks, so its centre is a mean and needn't be a level. Weight in a distant band can pull a mark far out, and the centre too.", "Densities of states are of both spins, and are converged to about 5%, except beside narrow peaks and in dips. Those at the Fermi level are averaged over about 0.1 eV, so beside a steep edge they take in its tail.", "The empty d shell of Sr is projected on for the shares, and not for the counts.", "The d shell of Sr is wide enough to take in part of the neighbours' states, so its weight at the Fermi level can be too high.", "These states are calculated without spin–orbit coupling, which would split Ir 5d."], "caution": "Some of these results are doubtful; see the notes after them.", "values": {"filled_shells": {"Ir 5d": {"electrons_per_atom": 8.8, "centre_eV": -2.01, "lower_mark_eV": -3.5, "upper_mark_eV": -1.2}, "Zn 3d": {"electrons_per_atom": 10.0, "centre_eV": -7.27, "lower_mark_eV": -7.5, "upper_mark_eV": -7.0}}, "states_at_the_fermi_level_per_eV_per_atom": 0.58, "mean_states_per_eV_per_atom_in_ranges_from_the_fermi_level": {"−1.5 to 0 eV": 0.5, "−0.3 to 0 eV": 0.56, "0 to 0.3 eV": 0.53, "0 to 1.5 eV": 0.7}, "shares_at_the_fermi_level_percent": {"Sr 4d": 48, "Ir 5d": 11, "Zn 3d": 1, "the rest": 41}, "states_at_the_fermi_level_per_eV_per_atom_of_its_element": {"Sr 4d": 0.65, "Ir 5d": 0.44, "Zn 3d": 0.007}}, "structure": {"cell": {"a": 11.469, "b": 4.392, "c": 15.756, "beta": 107.53}, "sites": [["Sr", "4i", 0.0247, 0, 0.3913], ["Sr", "4i", 0.107, 0, 0.9214], ["Sr", "4i", 0.2563, 0, 0.2464], ["Ir", "4i", 0.2747, 0, 0.6165], ["Zn", "4i", 0.3111, 0, 0.4619], ["Zn", "4i", 0.4033, 0, 0.9194], ["Zn", "4i", 0.4407, 0, 0.7615]], "relaxed_in": "r²SCAN", "starting_structure": "a calculated one from the Alexandria database"}, "ground_state": {"method": "r²SCAN", "program": "our DFT code", "energy_above_hull_meV_per_atom": 20, "magnetic_order": "none"}, "notes_on_the_results": {"notes": ["Within 1.5 eV of the Fermi level the density of states, per eV and atom and averaged over about 0.1 eV, is highest (0.95) at the lower end of that range. Within 1.5 eV of the Fermi level it is lowest (0.35) at −0.70 eV.", "The rest of the states lies in shells that aren't named, such as most elements' outer s, or in no orbital, as between the atoms. At the Fermi level it is so large that the named shells are a poor description. Most metals' empty p shells aren't projected on, so their neighbours' counts and shares take in part of that weight."]}, "run_times": {"this_property": ["Our DFT code, r²SCAN single point with density of states, 2 runs (14 atoms, 9×9×9 k-mesh, 16×16×16 k-mesh for the density of states): 4.4 to 4.5 min each on 16 vCPUs (AMD EPYC).", "Of these, the runs added for the analysis of the shells (methods run: r²SCAN) used 70 vCPU-minutes.", "Of these, the runs added for the analysis of the Fermi level (methods run: r²SCAN) used 71 vCPU-minutes.", "A calculation may also rest on runs that weren't added for it."]}}